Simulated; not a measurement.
{"formula": "Ca9Y3Co4O24", "space_group": "P1", "property": "refractive index and optical absorption", "method": {"name": "r²SCAN+U by independent particles, moved to HSE06's gap, without excitons, local fields, phonons or spin–orbit coupling", "program": "dft", "known_error": "We have no test on magnets, and in our tests on 54 other crystals with direct gaps over 1.2 eV, it missed the refractive index measured below the gap by 3% on average."}, "notes": ["HSE06 can hold up moments and open a false gap in a compound that is really a metal, as many with one d electron or a mixed valence are.", "The onsets share the error of HSE06's gap. In our tests on 44 magnetic insulators of 3d metals, HSE06 missed the measured gap, mostly an edge of absorption, by 0.7 eV on average, and was usually too wide.", "Coordinates of k are in the reciprocal axes of the conventional cell.", "The remaining notes are on the crystal's structure and ground state.", "In our tests on oxides, the gap in r²SCAN with a U missed measured ones by 0.5 eV on average, and was about as often too wide as too narrow.", "r²SCAN+U can choose the wrong magnetic order, or give one to a crystal that really has none."], "caution": "Some of these results are doubtful; see the notes after them.", "values": {"refractive_index_at_long_wavelengths": 2.62, "electronic_permittivity": 6.89, "refractive_index_at_589_nm": 2.88, "refractive_index_at_589_nm_by_polarisation": {"at 29° from c": 2.93, "at 21° from b": 2.88, "at 35° from a": 2.91}, "birefringence_at_long_wavelengths": 0.48, "birefringence_at_589_nm": 0.048, "abbe_number": null, "onset_of_direct_absorption_at_1_per_μm_eV": 1.43, "onset_above_band_gap_eV": 0.0, "onset_of_direct_absorption_at_10_per_μm_eV": 1.78, "direct_absorption_at_589_nm_per_μm": 27, "efficiency_of_an_ideal_solar_cell_0.5_μm_thick_by_direct_absorption_percent": 32.9}, "structure": {"cell": {"a": 6.322, "b": 6.316, "c": 12.481, "alpha": 88.05, "beta": 88.8, "gamma": 89.59}, "sites": [["Ca", "1a", 0, 0, 0], ["Ca", "1a", 0.0113, 0.0033, 0.4989], ["Ca", "1a", 0.3649, 0.3004, 0.6755], ["Ca", "1a", 0.3577, 0.2917, 0.1761], ["Ca", "1a", 0.5108, 0.1451, 0.4271], ["Ca", "1a", 0.7182, 0.6545, 0.3271], ["Ca", "1a", 0.7142, 0.6502, 0.8242], ["Ca", "1a", 0.8605, 0.5143, 0.5714], ["Ca", "1a", 0.8582, 0.5026, 0.0734], ["Y", "1a", 0.2084, 0.8, 0.2492], ["Y", "1a", 0.2172, 0.7992, 0.7519], ["Y", "1a", 0.4995, 0.1518, 0.926], ["Co", "1a", 0.1024, 0.3959, 0.8736], ["Co", "1a", 0.1072, 0.3984, 0.3724], ["Co", "1a", 0.6088, 0.9035, 0.1275], ["Co", "1a", 0.6178, 0.9071, 0.6277], ["O", "1a", 0.045, 0.6834, 0.4049], ["O", "1a", 0.0404, 0.6808, 0.9071], ["O", "1a", 0.0509, 0.4653, 0.2352], ["O", "1a", 0.0506, 0.4637, 0.7351], ["O", "1a", 0.1831, 0.1135, 0.3349], ["O", "1a", 0.177, 0.1095, 0.8409], ["O", "1a", 0.1971, 0.3469, 0.5039], ["O", "1a", 0.177, 0.3338, 0.0092], ["O", "1a", 0.3259, 0.9714, 0.0886], ["O", "1a", 0.3319, 0.9743, 0.595], ["O", "1a", 0.3944, 0.489, 0.3389], ["O", "1a", 0.3897, 0.4662, 0.8424], ["O", "1a", 0.5202, 0.6172, 0.1629], ["O", "1a", 0.5361, 0.6363, 0.6589], ["O", "1a", 0.5419, 0.963, 0.2623], ["O", "1a", 0.5427, 0.9658, 0.7764], ["O", "1a", 0.6623, 0.8252, 0.9935], ["O", "1a", 0.6818, 0.8365, 0.487], ["O", "1a", 0.6757, 0.1788, 0.0892], ["O", "1a", 0.6857, 0.1766, 0.5994], ["O", "1a", 0.8203, 0.3244, 0.9059], ["O", "1a", 0.8361, 0.3265, 0.4097], ["O", "1a", 0.9005, 0.8324, 0.664], ["O", "1a", 0.8932, 0.8295, 0.1642]], "relaxed_in": "r²SCAN+U (U = 2.3 eV on Co)", "starting_structure": "a calculated one from the Materials Project"}, "ground_state": {"method": "r²SCAN+U", "program": "dft", "energy_above_hull_meV_per_atom": 136, "magnetic_order": "ferromagnetic", "kind_of_order_is_decided_in_this_method": false}, "notes_on_the_results": {"notes": ["Every transition is moved up by 0.99 eV, which makes the least direct gap 1.43 eV, as in HSE06. That is also its band gap. The calculated cell is nearly 2 copies of a smaller one, whose bands it folds together, so the least direct gap here may be an indirect gap of that smaller cell.", "The transition across r²SCAN+U's least direct gap, at a point near k = (0.43, 0.37, 0.28) in this cell's folded zone, is weak: its Kane energy 2|p|²/m is 0.02 eV, as a mean over polarisations. No transition at that point up to 3.0 eV higher has a mean Kane energy of 1 eV.", "The polarisations' onsets lie close together: their spread, from where one reaches 1 per μm to where all do, is 0.02 eV.", "Up to 8 eV, the mean ε₂, smoothed by 0.1 eV, has peaks of 7.0 at 2.1 eV, 5.6 at 3.0 eV and 3.2 at 6.4 eV.", "Light of 589 nm lies above the direct gap, so the index there is the real part of a complex one, which we haven't tested and which can change fast with the wavelength. The mean index doesn't rise from 656 nm to 486, where it is 3.37 and 2.48, so it has no Abbe number.", "Sunlight (AM1.5G) offers 31.8 mA/cm² above the band gap of 1.43 eV, of which a film 500 nm thick on a mirror, with no reflection at its front, absorbs 31.6. With only the radiative loss of a perfect absorber with that gap, a film's efficiency would be 32.9%. That is as uncertain as the absorption near the edge.", "The shift exceeds the gap that it corrects, so the strength of the absorption near the edge is uncertain. Where that absorption is strong, the index is uncertain too, even at long wavelengths. In a magnet one shift for all transitions is crude, and those within an ion's own shell, which colour many such crystals, are missing.", "The remaining notes are on the crystal's structure and ground state.", "The magnetic order is undecided, since the lowest states are too close to rank with confidence.", "The gap depends on the order: in r²SCAN+U and on the same k-points, another state, with opposed spins and no net moment, has a gap that is 0.07 eV wider."]}, "run_times": {"this_property": ["HSE06 single point with band energies (40 atoms, 18 k-points, bands at 12 k-points, spin-polarised): 3.5 min on 32 vCPUs (AMD EPYC).", "r²SCAN+U single point with independent-particle optics (40 atoms, 96 k-points, 24-point k-mesh for the optics, 363 bands, k·p interpolation between the k-points, spin-polarised): 5.4 min on 16 vCPUs (AMD EPYC).", "r²SCAN+U single point with independent-particle optics (40 atoms, 96 k-points, 1 k-point for the optics, 126 empty bands, spin-polarised): 18 min on 16 vCPUs (AMD EPYC).", "Together these used 8.0 vCPU-hours."]}}